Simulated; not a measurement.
{"formula": "Cs2AlF6", "space_group": "Fm-3m", "property": "magnetocrystalline anisotropy and orbital moments", "method": {"name": "r²SCAN with spin–orbit coupling, by second variation with a local stand-in for r²SCAN's exchange–correlation kernel in the spins' response", "program": "dft", "known_error": "On insulators with first-row d³ or high-spin d⁵ ions in our tests, it missed the measured anisotropy by up to 0.35 meV per magnetic atom."}, "notes": ["These values belong to the calculated collinear order, which may well not be the real one, and another order would have others.", "The finest k-mesh has 864 points, with 196 empty bands and a smearing of 0.1 eV.", "The remaining notes are on the crystal's structure and ground state.", "By the formula's charges, its anions' p bands have holes, which r²SCAN tends to spread too far. A real crystal would probably trap those, on single anions or between two, and so have a wider gap.", "r²SCAN can choose the wrong magnetic order, or give one to a crystal that really has none."], "caution": "Some of these results are doubtful; see the notes after them.", "structure": {"cell": {"a": 8.967}, "sites": [["Cs", "8c", 0.25, 0.25, 0.25], ["Al", "4a", 0, 0, 0], ["F", "24e", 0.2004, 0, 0]], "relaxed_in": "r²SCAN", "starting_structure": "a calculated one from the Alexandria database"}, "values": {"anisotropy_constant_MJ_per_m3": null}, "ground_state": {"method": "r²SCAN", "program": "dft", "energy_above_hull_meV_per_atom": 47, "magnetic_order": "ferromagnetic", "kind_of_order_is_decided_in_this_method": false}, "notes_on_the_results": {"notes": ["None of the figures below is given as a value, since r²SCAN loses the gap that the crystal has in its ground state.", "Spin–orbit coupling is added to the collinear state by second variation. In r²SCAN the spin moments within atomic spheres are F 0.16 μB. The net spin moment gives μ₀M = 0.06 T.", "The easy axis comes out as [1 1 −1]. Spins at right angles to it, along [1 −1 0], cost 0.008 meV per magnetic atom more, so K = 0.05 MJ/m³, to within about 1.00 from the k-points and their smearing. The order has less symmetry than the crystal, and these directions are for one of its domains.", "Orbital moments within atomic spheres, in second variation, with the spins along [1 1 −1] and then along [1 −1 0], and positive where parallel to the atom's spin: F 0.010 and 0.011 μB.", "The remaining notes are on the crystal's structure and ground state.", "The magnetic order is undecided, since the lowest states are too close to rank with confidence.", "A distortion to a lower symmetry strains the crystal by up to 0.9% and shifts atoms by up to 0.01 Å, which is averaged out in the structure that is given."]}, "run_times": {"this_property": ["r²SCAN single point with force-theorem magnetic anisotropy, 3 runs (18 atoms, spin-polarised): from 19 s (108 k-points) to 3.1 min (108 k-points, 864-point k-mesh for the non-self-consistent bands) on 16 vCPUs, summing to 3.9 min.", "pymatgen, Ewald sums of magnetic dipoles: 2 s on 4 vCPUs (AMD EPYC).", "Together these used 63 vCPU-minutes."]}}